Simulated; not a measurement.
{"formula": "BaAcF5", "space_group": "C2/c", "property": "electric field gradients and quadrupole couplings", "method": {"name": "r²SCAN", "program": "dft", "known_error": "In our tests on 74 crystals, 83 quadrupole couplings of various elements lay typically 10% from the measured ones, and within 25% four times in five, though small ones can be far off."}, "notes": ["The gradients are for atoms at rest. Vzz is the tensor's principal value of largest size. A coupling is the size of eQVzz/h, for the isotope's tabulated quadrupole moment Q (Stone, IAEA, INDC(NDS)-0833, 2021). A site's number counts its element's sites in the structure's order.", "We haven't compared a gradient at Ac with measurement, so the known error doesn't cover it.", "The values leave out spin–orbit coupling.", "The remaining notes are on the crystal's structure and ground state.", "The gap of a halide in r²SCAN is typically 25 to 35% too narrow, by our tests.", "With spin–orbit coupling a gap in r²SCAN is usually too narrow, so it needn't be nearer the real one than the gap without."], "caution": "Some of these results are doubtful; see the notes after them.", "values": {"sites": {"Ba": {"Vzz_1e21_V_per_m2": 5.44, "asymmetry": 0.87, "Vzz_axis": "at 57° to its shortest bond (to F)", "isotope": "137Ba", "quadrupole_coupling_size_MHz": 31.0, "highest_NQR_line_MHz": 17.4}, "Ac": {"Vzz_1e21_V_per_m2": 28.4, "asymmetry": 0.0}, "F1": {"Vzz_1e21_V_per_m2": -1.31, "asymmetry": 0.41}, "F2": {"Vzz_1e21_V_per_m2": -0.9, "asymmetry": 0.47}, "F3": {"Vzz_1e21_V_per_m2": -1.7, "asymmetry": 0.53}}}, "structure": {"cell": {"a": 4.582, "b": 17.1, "c": 6.228, "beta": 92.52}, "sites": [["Ba", "4e", 0, 0.1804, 0.25], ["Ac", "4e", 0, 0.4232, 0.25], ["F", "4e", 0, 0.8679, 0.25], ["F", "8f", 0.0081, 0.3085, 0.9958], ["F", "8f", 0.2398, 0.4576, 0.6061]], "relaxed_in": "r²SCAN", "starting_structure": "a guess, made by putting other elements into another crystal's structure, and relaxing or resizing it with learned potentials"}, "ground_state": {"method": "r²SCAN", "program": "dft", "energy_above_hull_meV_per_atom": 55, "magnetic_order": "none"}, "notes_on_the_results": {"notes": ["Where the asymmetry is near 1, Vzz's sign and axis say little."]}, "run_times": {"this_property": ["r²SCAN single point with electric field gradients (14 atoms, 162 k-points): 46 s on 4 vCPUs (Intel Xeon)."]}}